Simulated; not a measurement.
{"formula": "Nb5S2", "space_group": "I4/mmm", "property": "surface energy and work function", "of": {"face": "(0 0 1)", "termination": "S, with Nb at 0.93 Å beneath it as cut"}, "method": {"name": "r²SCAN+rVV10 on a slab", "program": "dft", "known_error": "In our r²SCAN tests, work functions were 0.2 eV too low on average and up to 0.7 (37 faces of 16 crystals), and five elements' mean surface energies within 21% of measurement; compounds' are untested."}, "notes": ["The surface stress is rough: in our test on one face of a metal, it went from 0.8 to 1.9 N/m with the mesh and the thickness.", "The cut breaks 18.2 Nb–S (3.23 Å) bonds per nm², for the two new faces together.", "The slab is bare and stoichiometric. A learned potential (PET-OMat) chose its cut and starting positions, from which r²SCAN+rVV10 relaxed it. A reconstruction may have been missed, and no other thickness was tried."], "caution": "Some of these results are doubtful; see the notes after them.", "values": {"surface_energy_J_per_m2": 0.36, "work_function_eV": 4.22, "tensile_surface_stress_averaged_over_directions_N_per_m": 0.7, "outer_atoms_move_out_from_slab_middle_A": {"S": 0.01}}, "structure": {"cell": {"a": 3.316, "c": 21.82}, "sites": [["Nb", "2a", 0, 0, 0], ["Nb", "4e", 0, 0, 0.1549], ["Nb", "4e", 0, 0, 0.4259], ["S", "4e", 0, 0, 0.3027]], "relaxed_in": "r²SCAN+rVV10", "starting_structure": "a calculated one, made by putting other elements into a structure from the Materials Project or the Crystallography Open Database and relaxing it with the learned potential PET-OMat", "slab": {"atoms": 7, "thickness_A": 10.9, "surface_cell": {"a": 3.32, "b": 3.32, "gamma": 90.0}}}, "ground_state": {"method": "r²SCAN+rVV10", "program": "dft", "energy_above_hull_meV_per_atom": 48, "magnetic_order": "none"}, "notes_on_the_results": {"notes": ["The atoms of so soft a crystal can stay where the learned potential left them, with forces under the limit, so the outer atoms' moves are unsure.", "The remaining notes are on the crystal's structure and ground state.", "The crystal's strongest bonds, judged by their lengths, formed layers before its relaxation, and now form a three-dimensional network."]}, "run_times": {"this_property": ["The learned potential PET-OMat, first guess at the structure, which DFT may not use (7 atoms): 10 s on 4 vCPUs (AMD EPYC).", "The learned potential PET-OMat, screening and relaxations of candidate slabs (at most 112 atoms, 14 faces): 2.5 min on 16 vCPUs (AMD EPYC).", "r²SCAN+rVV10 relaxation in a fixed cell (7 atoms, 121 k-points, cell with vacuum, 4 steps): 15 s on 4 vCPUs (AMD EPYC).", "r²SCAN+rVV10 single point (7 atoms, 289 k-points, cell with vacuum): 13 s on 4 vCPUs (AMD EPYC).", "r²SCAN+rVV10 single point (7 atoms, 1,734 k-points): 14 s on 16 vCPUs (AMD EPYC).", "Together these used 47 vCPU-minutes."]}}